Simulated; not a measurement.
{"title": "XeF₂ breaking its Xe–F bond, on bare cubic TaN(100), distorted", "sort": "an etchant's dissociation", "process": "chemical etching, by neutral molecules or atoms in a vacuum, with no ions, light or solvent", "equation": "the surface + XeF₂(g) → 2 F (each on 1 Ta) + Xe (near the surface, with no covalent bond to it)", "notation": "A star marks an atom that is bound to the rest of the solid, a dot a dangling bond, and (g) one molecule or atom in the gas.", "surface": "bare cubic TaN(100), distorted.", "molecules": ["XeF₂, xenon difluoride"], "series": [{"series": "A molecule breaks one of its bonds on a bare surface (the surface: bare cubic TaN(100), distorted)", "what_changes": "the etchant", "here": "XeF₂"}, {"series": "A molecule breaks one of its bonds on a bare surface (the etchant: XeF₂)", "what_changes": "the surface and its site", "here": "bare cubic TaN(100), distorted"}], "method": {"slab": "The slab was cut from the bulk crystal, with 3 atomic layers. The lowest is held at the bulk's places. The best arrangements from annealing with the learned potential PET-MAD-S were at most 0.01 eV lower in DFT. For this record DFT relaxed all but the 32 held atoms of the slab's 96 (Ta₄₈N₄₈), in a periodic cell of 12.41 by 12.41 Å at 90° (1.54 nm²) that is 22.5 Å high.", "dft": "Plane-wave PAW DFT, with a cutoff of 570 eV (around which the plane waves fade out), a 3×3 mesh of k-points centred on Γ, Gaussian smearing of 0.2 eV and a dipole correction. Each gas is one molecule in a box, at the same cutoff. Structures were converged on r²SCAN+rVV10's own forces, to 0.03 eV/Å unless a doubt says otherwise, by our optimiser, in which a learned potential only chooses the next point. Each energy is then a single point with a search for lower electronic states, magnetic ones included. The values in rev-vdW-DF2 and RPBE are such single points on r²SCAN+rVV10's structures, and not those methods' own minima or saddles. RPBE has no dispersion term, so can put a state that dispersion binds, as it does a large adsorbed molecule, far too high.", "search": "Paths were searched with the potential PET-MAD (PET-MAD-S 1.6, learned from r²SCAN without spin), with D3(BJ) added. From 1 choice of reacting atoms it relaxed 80 poses with the bonds half made, tried to climb from 9 of them to saddles, and drove the bonds from 10 other starts, and found 10 paths, repeats included. One of the lowest paths was then tried in DFT. A lower path, or another reaction altogether, may exist. Any barrier between the gas and the path's start wasn't searched for in DFT. Beside those counts, a second search from 23 new starts, with another learned potential, offered DFT no further path. The lowest product was sought from poses of the whole gas, and then by 256 relaxations in another learned potential, with the fragments set down at random sites or as in like cases' products. DFT relaxed 4 of the forms that those searches gave. The times that are listed leave out those searches' runs on the potentials.", "zero_point_terms": "They are harmonic, from the vibrations of 9 atoms at and around the reacting bonds, with all the others held."}, "known_errors": ["This sort of step hasn't been checked against measurements. Where 17 saddles from the same search were set against experiments, mostly for small molecules on silicon and metals, r²SCAN+rVV10's energy from the gas was off by 0.38 eV on average (70% of their mean size), and too low in 16. In a related check of 14 measured bonds of H, O, Cl and I atoms to metals, r²SCAN+rVV10 overbound by a mean 12% (28% in the four with a halogen), where RPBE erred by 5%.", "In a random 44 steps with a whole barrier, a harder search from another seed moved that by a mean 0.04 eV (3%), and lowered no highest saddle by over 0.05 eV, but in two it found only a barrier 0.3 or 0.5 eV (5 or 48%) higher. Of eight with a partial or stray path, it lowered one by 1.05 eV (75% of those barriers' mean). Of 11 with no barrier, it gave a saddle in one. ", "Energies are electronic ones, extrapolated to no smearing, with no zero-point, thermal or entropy terms and no spin–orbit coupling. They hold for this slab and coverage, and the slab's size wasn't varied for this case."], "doubts": ["Real cubic TaN has vacancies. This perfect, thin slab distorts, which lifts one top N in four and lowers the energy by about 0.17 eV for each top Ta. That pattern is this cell's, not a measured one, and an adsorbate can change it.", "Some of these results are doubtful; see the notes after them."], "reacting_bonds": {"mechanism_searched": "One Xe–F bond parts. The halves were drawn towards open atoms of the surface, but are free to end anywhere, or to part further.", "site_and_mechanism": "with only F drawn to Ta", "bonds_to_break": ["F98–Xe97"], "pairs_that_the_search_drew_together": ["Ta65–F98"]}, "outcome": "No barrier was found along this path. DFT followed it downhill to the reacted state. It starts 0.50 eV below the reactants apart, with the gas's nearest atom 3.4 Å from one of the surface's. The lowest product found with no other bond of the gas parted is F (on 1 Ta) + XeF (on 1 Ta by its Xe, 2.9 Å away, as an anion with a Bader charge of -0.6).", "values": [{"quantity": "barrier from the path's start to its end", "definition": "No saddle was found, in r²SCAN+rVV10. The other methods didn't test that.", "eV": {"r²SCAN+rVV10": 0.0}}, {"quantity": "reaction energy", "definition": "The energy of the path's end less that of the reactants apart. It's negative where the step releases energy. The product is the minimum in which this path ends, and may not be the lowest.", "eV": {"r²SCAN+rVV10": -8.87, "rev-vdW-DF2": -7.9, "RPBE": -6.89}, "agreement": "The slab's 2 methods with dispersion agree on the sign, and span 0.97 eV, or 11% of r²SCAN+rVV10's value. RPBE, without dispersion, has the same sign as r²SCAN+rVV10.", "zero_point_term_to_add_eV": {"r²SCAN+rVV10": 0.04}}, {"quantity": "reaction energy to the lowest product found, with no further reaction", "definition": "The energy of the same bond's splitting, to the lowest product of a separate search over sites and conformers, which a learned potential proposed and DFT relaxed. No path to that product was calculated. This case's series take this value. In it Xe97 is bonded to F99 and Ta74; F98 is bonded to Ta66. The path's own product is lower, but has reacted further.", "eV": {"r²SCAN+rVV10": -5.1, "rev-vdW-DF2": -4.57, "RPBE": -4.02}, "agreement": "The slab's 2 methods with dispersion agree on the sign, and span 0.53 eV, or 10% of r²SCAN+rVV10's value. RPBE, without dispersion, has the same sign as r²SCAN+rVV10."}], "notes": ["In rev-vdW-DF2 the atoms' moments differ much from r²SCAN+rVV10's in the surface before the step and the path's end.", "In RPBE the atoms' moments differ much from r²SCAN+rVV10's in the surface before the step."], "states": {"about": "All of these are r²SCAN+rVV10's, unless a key names another method. An atom's number is its place in the cell, and a bonded neighbour is any atom within about 1.3 times the sum of the covalent radii, which at a saddle can be a mere contact. Energies count from the surface before the step, with any arriving gas far away. Atoms' moments are Hirshfeld's. Where a molecule has no bound empty level, its LUMO is a state of its box. A d band's centre is taken from 10 eV below the Fermi level to 5 eV above. The dipole is the whole cell's, and is positive where its positive end is on top.", "in_order": [{"state": "the surface before the step", "is": "a minimum", "bonded_neighbours_Å": {"Ta65": "N49 2.13, N81 2.15, N84 2.21, N93 2.26, N96 2.31"}, "bader_charges_e": {"Ta65": 1.81}, "moments_muB": {"cell": 0.12, "Ta65": 0.01}, "work_function_eV": 3.34, "d_band_centres_from_the_fermi_level_eV": {"Ta65": -0.02}, "dipole_e_Å": 0.33}, {"state": "the arriving gas", "is": "a molecule of XeF₂", "lengths_Å": {"F98–Xe97": 1.99}, "bonded_neighbours_Å": {"Xe97": "F98 1.99, F99 1.99", "F98": "Xe97 1.99"}, "bader_charges_e": {"Xe97": 1.21, "F98": -0.6}, "homo_lumo_gap_eV": {"r²SCAN+rVV10": 4.71}}, {"state": "the path's start", "is": "no minimum, but the point from which DFT's free relaxation began, as the potential's search placed it", "energy_eV": -0.5, "lengths_Å": {"F98–Xe97": 2.46, "Ta65–F98": 3.42}}, {"state": "the path's end", "is": "a minimum", "energy_eV": -8.87, "lengths_Å": {"F98–Xe97": 3.26, "Ta65–F98": 1.92}, "bonded_neighbours_Å": {"Ta65": "F98 1.92, N81 2.22, N84 2.24, N93 2.24, N49 2.26, N96 2.27", "Xe97": "Ta68 3.17", "F98": "Ta65 1.92"}, "bader_charges_e": {"Ta65": 2.23, "Xe97": 0.05, "F98": -0.72, "sum over the atoms from the gas": -1.39}, "moments_muB": {"cell": -0.44, "Ta65": 0.0, "Xe97": 0.0, "F98": 0.0}, "work_function_eV": 3.56, "dipole_e_Å": 0.27, "other_bonds_since_the_reactants": "Ta67–F99 and Ta68–Xe97 formed, and Xe97–F99 parted"}]}, "structures": {"about": "Positions in Å of the reacting groups and the atoms that hold them, with the vacuum along +z. The minima and saddles are r²SCAN+rVV10's. The slab is periodic in its plane, so two bonded atoms may be printed a cell apart.", "the path's start": "N49 4.46 4.85 8.14; Ta65 4.70 4.63 10.26; Ta67 4.70 -1.59 10.17; Ta68 4.63 1.60 10.20; N81 6.20 6.25 10.49; N84 6.24 3.07 10.51; N93 3.12 6.19 10.47; N96 3.08 3.13 10.50; Xe97 5.08 3.28 14.97; F98 4.53 5.25 13.61; F99 5.59 1.42 16.24", "the path's end": "N49 4.47 4.82 8.12; Ta65 4.71 4.63 10.36; Ta67 4.71 -1.59 10.35; Ta68 4.63 1.66 10.18; N81 6.21 6.27 10.44; N84 6.30 3.06 10.44; N93 3.10 6.20 10.42; N96 3.02 3.12 10.41; Xe97 4.55 1.55 13.35; F98 4.71 4.63 12.28; F99 4.70 -1.61 12.28"}, "notes_on_the_results": {"doubts": ["The program warned of the electronic state or energy of the lowest product (changed order, unconfirmed state).", "The program warned of the electronic state or energy of the path's start (changed order, density in vacuum, unconfirmed state).", "The program warned of the electronic state or energy of the path's end (changed order)."]}, "run_times": ["search for the step's paths with the learned potential PET-MAD and D3(BJ) (99 atoms): 1,083 s on 16 vCPUs (AMD EPYC).", "starts for a second search with the learned potential PET-MAD and D3(BJ) (99 atoms): 250 s on 8 vCPUs (AMD EPYC).", "searches for saddles and their ends with a learned potential, and not DFT (99 atoms): 15 s on one shared H100.", "r²SCAN+rVV10 relaxation, with the learned potential PET-MAD choosing the steps (96 atoms): 476 s on 16 vCPUs (Intel Xeon).", "a run of the DFT code that needed more memory (96 atoms): 2,052 s on 16 vCPUs (AMD EPYC).", "r²SCAN+rVV10 single point, with a search for lower electronic states, 7 runs (96 to 99 atoms): 3,893 to 7,403 s each on 32 vCPUs (AMD EPYC, AMD EPYC 9755, Intel Xeon, Intel Xeon Platinum 8488C).", "r²SCAN+rVV10 relaxation of a molecule in the DFT code, with the learned potential PET-MAD choosing the steps (3 atoms): 23 s on 8 vCPUs (AMD EPYC).", "r²SCAN+rVV10 single point of a molecule in the DFT code, with a search for lower electronic states (3 atoms): 21 s on 8 vCPUs (AMD EPYC).", "r²SCAN+rVV10 search for saddles and their ends in the DFT code, with the learned potential PET-MAD choosing the steps (99 atoms): 10,213 s on 32 vCPUs (AMD EPYC).", "r²SCAN+rVV10 relaxation, with the learned potential PET-MAD choosing the steps, 4 runs (99 atoms): 8,754 to 11,665 s each on 32 vCPUs (AMD EPYC 9755, Intel Xeon 6975P-C).", "rev-vdW-DF2 single point, with a search for lower electronic states, 3 runs (96 to 99 atoms): 750 to 980 s each on 32 vCPUs (AMD EPYC 9755, Intel Xeon).", "RPBE single point, with a search for lower electronic states, 3 runs (96 to 99 atoms): 919 to 2,875 s each on 32 vCPUs (AMD EPYC 9755, Intel Xeon).", "rev-vdW-DF2 single point of a molecule in the DFT code, with a search for lower electronic states (3 atoms): 26 s on 8 vCPUs (Intel Xeon).", "RPBE single point of a molecule in the DFT code, with a search for lower electronic states (3 atoms): 15 s on 8 vCPUs (Intel Xeon).", "r²SCAN+rVV10 force constants by finite differences in the DFT code (99 atoms): 7,639 s on 32 vCPUs (AMD EPYC).", "r²SCAN+rVV10 force constants by finite differences in the DFT code (3 atoms): 111 s on 8 vCPUs (Intel Xeon).", "r²SCAN+rVV10 force constants by finite differences in the DFT code (96 atoms): 8,111 s on 16 vCPUs (Intel Xeon Platinum 8259CL)."]}